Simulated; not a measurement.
{"formula": "CdIn2GeN4", "space_group": "I-42m", "property": "Pockels effect", "method": {"name": "r²SCAN perturbation theory for χ⁽²⁾, the Raman tensors, the Born charges and the vibrations at Γ, in a clamped cell at 0 K and at low optical frequency", "program": "The DFT code, with our own scripts for combining those by Veithen, Gonze and Ghosez's formula", "known_error": "The error of these figures isn't known, since our tests against measurement counted no such run."}, "caution": "Some of these results are doubtful; see the notes after them.", "structure": {"cell": {"a": 4.97, "c": 9.271}, "sites": [["Cd", "2a", 0, 0, 0], ["In", "4d", 0, 0.5, 0.25], ["Ge", "2b", 0, 0, 0.5], ["N", "8i", 0.2158, 0.2158, 0.3821]], "relaxed_in": "r²SCAN", "starting_structure": "a calculated one from the Alexandria database"}, "values": {"largest_r_pm_per_V": null, "largest_n3r_pm_per_V": null, "largest_n3r_over_the_permittivity_along_the_field_pm_per_V": null}, "ground_state": {"method": "r²SCAN", "program": "dft", "energy_above_hull_meV_per_atom": 13, "magnetic_order": "none"}, "notes_on_the_results": {"notes": ["This run failed a check, so its figures are only in these notes, as calculated, and aren't given as values. In r²SCAN the least direct gap is only 0.45 eV, under our limit of 0.7 eV, below which a response of third order depends strongly on the gap, and may not be converged.", "The electrons' response keeps r²SCAN's own gap, which is about 0.4 eV on its k-mesh, though a mesh can miss the band edges. The cell is clamped, as above its acoustic resonances, so the part that a piezoelectric strain adds is left out.", "r in pm/V, with its electrons' and its ions' parts in brackets, and x, y and z along a, b and c: r₆₃ = −3.50 (−2.21, −1.28), r₄₁ = −3.46 (−2.12, −1.34), and symmetry gives the rest.", "The largest coefficient for any polarisation of the light and direction of the field is 4.01 pm/V, for light polarised at θ = 55° from z and φ = 45° from x, and a field at θ = 54° from z and φ = 45° from x. The clamped permittivity along that field is 13.2.", "Of that coefficient, taken as positive, the electrons give +2.49 pm/V and the ions +1.52. The ions' largest parts come from the vibrations at 520 cm⁻¹ (+1.01 pm/V, with its kinetic energy 88% on N), 428 cm⁻¹ (+0.61 pm/V, with 87% on N) and 233 cm⁻¹ (−0.27 pm/V, with 54% on Ge, 20% on In, 16% on Cd and 10% on N).", "The electrons' refractive index n at low frequency is 2.760 for light polarised across c and 2.819 along it. A field E changes the refractive index n by −n³rE/2.", "The product n³r reaches 86.1 pm/V, for about the same light and field as r.", "The ratio of n³r to the clamped permittivity along the field reaches 6.57 pm/V, for about the same light and field as r.", "The remaining notes are on the crystal's structure and ground state.", "In r²SCAN, a gap as narrow as this crystal's is often half the real one, or less."]}, "run_times": {"this_property": ["r²SCAN DFPT Raman tensors and χ⁽²⁾ with their ground state (8 atoms, 5×5×5 k-mesh, 9×9×9 k-mesh for the density and further k-points of its own for the field's response): 2.6 min on 16 vCPUs (AMD EPYC).", "r²SCAN DFPT Γ-point phonons, permittivity and Born charges with their ground state (8 atoms, 400 k-points, further k-points of its own for the field's response): 52 s on 16 vCPUs (AMD EPYC).", "Together these used 56 vCPU-minutes."]}}